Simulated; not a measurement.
{"property": "capture of carriers at a defect's level", "host": "Hf₀.₅Zr₀.₅O₂ in hafnia's polar orthorhombic form, with Hf and Zr in alternate (001) planes", "formula": "HfZrO4", "space_group": "Pc", "defect": "C on a site of O next to F on a site of O", "symbol": "C_O–F_O", "level": "(+2/+1)", "lies_on": "site 1 of O's 4 kinds (1 Hf and 2 Zr at a mean 2.11 Å in the crystal) and site 2 of O's 4 kinds (2 Hf and 1 Zr at a mean 2.11 Å in the crystal)", "series": ["Capture at the levels of C_O–F_O in Hf₀.₅Zr₀.₅O₂ in hafnia's polar orthorhombic form, with Hf and Zr in alternate (001) planes", "Capture at the (+2/+1) level of C_O in Hf₀.₅Zr₀.₅O₂ in hafnia's polar orthorhombic form, with Hf and Zr in alternate (001) planes, alone and with a neighbouring defect", "Capture at the (+2/+1) level of F_O in Hf₀.₅Zr₀.₅O₂ in hafnia's polar orthorhombic form, with Hf and Zr in alternate (001) planes, alone and with a neighbouring defect"], "method": "Every value is calculated by DFT, and not measured, in our plane-wave PAW DFT code. Each is under its method's name: the screened hybrid HSE06; DD-r²SCAN, which is r²SCAN with a share of 1/ε∞ = 0.205 of unscreened exact exchange; the middle-range hybrid HISS; or plain r²SCAN, whose gap is too narrow. The cell has 144 sites, on r²SCAN's lattice, with one mean-value k-point and smooth cutoffs centred on 510 eV (HSE06 and HISS) and 570 eV (DD-r²SCAN and r²SCAN). Each charge's start came from a search of many sites, shapes and spins in r²SCAN and HSE06, on an earlier build. HSE06 relaxed those starts. To find two states that a downhill path joins, one charge's structure is then given the other charge and relaxed. Each method relaxed both states at those spins, and followed each along the line through the minima, with closed shells kept unpolarised. Lower electronic states were searched for at both minima's structures, and not at the other points. The points take a looser SCF tolerance than the default, which moved a test's energy by under 0.2 meV. Where the carrier leaves its orbital on the defect, the difference of the two curves is extended as a straight line. Levels have Kumagai and Oba's correction (Phys. Rev. B 89, 195205), and count from that method's own band edges. The ions beyond the cell are added, as a second vibration that a point charge displaces, to the relaxation energies, Huang–Rhys factors, light, barriers and cross-sections. Cross-sections follow Alkauskas, Yan and Van de Walle (Phys. Rev. B 90, 075202), on each method's anharmonic curves. All take HSE06's electron–phonon coupling with the bands within 26 meV of the edge, uncorrected for the cell's charge, and a point charge's Sommerfeld factor at HSE06's harmonic mean mass. That analysis is by our own code. There is no spin–orbit coupling, dispersion term, vibrational entropy or narrowing of the gap by vibrations.", "lab_check": {"result": "This kind missed most of the marks that were set before it was compared with measurements. Only its levels passed. The figures are HSE06's, mostly for Si, Ge and GaN, and no gate oxide or silicon nitride was checked.", "levels": "Passed in HSE06 and DD-r²SCAN, and missed in the other two. 55 of 57 were found, and missed by 0.13 eV on average (10% of the gap), and by up to 0.67. DD-r²SCAN's missed by 0.13, HISS's by 0.18 and r²SCAN's by 0.28. Differences within a host missed by 0.14 eV, which is 90% of their mean size, though those over 0.2 eV had the right sign in 93% of pairs. The only three in oxides (Ga₂O₃ and ZnO) were all about 0.4 eV too shallow (34 to 71% of their depth). HSE06's gaps of GaN and AlN are 8% too narrow, and the other hybrids' 5 to 16% too wide. Oxides' gaps may be further off.", "relaxation_energies": "Missed. 20 were too large by 0.17 eV on average (53% of the measured mean), as an offset and not a factor, and the other hybrids' were larger still. In GaN about 0.07 eV of that comes from how the measured ones are defined. Changes within a host were good to 28%, and those over 0.1 eV had the right sign in 96% of pairs. Ten phonon energies were 37% too low, largely as they leave out the ions beyond the cell.", "light": "Missed. All 16 energies were too low, by 0.45 eV on average (17%; DD-r²SCAN's missed by 12% and HISS's by 11%) and by up to 1.3 in ZnO, though changes over 0.2 eV within a host all had the right sign. Ten widths in GaN were within 11% on average, but their order was unreliable.", "cross_sections": "Missed badly. 30 of 44 got a value. The 16 that release under three times their relaxation energy were off by a median factor of 10, and by up to 10⁵. The other 14 were off by a median factor of about 6,000, and by up to 10¹⁰ or more, nearly all too low, as were all 7 at attractive centres.", "barriers": "Missed. The cross-sections' own had a value for only 11, which missed by 0.02 eV on average, or as much as their size. Of the 16 classical barriers on the curves, 8 were under 0.1 eV, and the rest were 0.12 to 2.3 eV. So a high barrier or a small cross-section here doesn't show that the real capture is slow."}, "known_error": "A random sample, of 69 levels of 25 defects, was repeated in HSE06 in a cell about twice as large, at one k-point. In gaps over 2 eV the levels moved by 0.3% of the gap on average, the relaxation energies by 1.5% of their mean and the barriers by 5% of theirs. In narrower gaps those were 1.3%, 7% and 27%, the last mostly in a few cases. Cross-sections typically moved under twofold, but at worst by over 10⁵ (in Ge). By the later, fuller set of those repeats, about one in nine distances between the minima, and one in seven Huang–Rhys factors, moved by 10% or more. Searching 26 crossings in all coordinates changed their barriers by about 20% of their mean, and lowered 5 by over 0.1 eV. In a small cell, VASP's HSE06 repeated 172 sums of the two relaxation energies to 0.3% of their mean in the wider gaps, and to 0.5% in the narrower. In one more it ended in another electronic state, and was 55% higher. A barrier that rests on an extended curve is rough. Searching 61 defects again, with three times the random moves, found a lower state at 7 of their 183 stable charges (4%).", "definitions": "Q is the mass-weighted distance along the straight line from the higher charge's minimum (x = 0) to the lower's (x = 1). A charge's relaxation energy is its energy at the other's structure above its own minimum. Its phonon energy is from the cell's curvature along Q about that minimum, and its Huang–Rhys factor counts the phonons in its relaxation. A barrier on the curves is the least classical energy at which the two states meet, with the carrier at its band's edge. Tunnelling or a crossing off the line can make a real activation energy far lower, and a repulsive centre's field adds to it. Marcus's is (released − λ)²/4λ, for the mean relaxation energy λ, where the two are within twofold. A capture is inverted if it releases more than the final charge's relaxation energy. Light's energies are vertical ones, between the level and that band's edge. They're given where they lie in the gap and both charges keep the carrier on the defect, and don't show that it glows. A width is at half height, for a Gaussian. It takes one vibration along the line for all those in the cell, and so is narrower than they would give wherever soft and stiff ones both take part. A cross-section is for direct capture by many phonons alone, into one final structure, and is the coefficient over √(3kT/m), with the density-of-states mass. It leaves out capture through excited or hydrogen-like states, other vibrations, Auger capture and light, so a real one can be far larger. The carrier is taken to be in its band, though many oxides trap holes by themselves. A host's atom between the sites, with an empty site beside it, has sometimes just swung aside by about 1 Å, with its bonds whole. A small v is a vacancy.", "notes_with_values_in_HSE06_unless_they_name_another_method": ["In this host HSE06 traps a hole with no defect, about 0.35 eV from its band's edge. So a defect binds one only by as much as its level is deeper than that.", "Some of these results are doubtful; see the notes after them."], "band_gap_eV": {"HSE06": 5.62, "DD-r²SCAN": 6.33, "HISS": 6.49, "r²SCAN": 4.47}, "level_above_valence_band_eV": {"HSE06": 2.87, "DD-r²SCAN": 3.29, "HISS": 3.52, "r²SCAN": 2.1}, "distance_between_the_minima_u½Å": {"HSE06": 2.51, "DD-r²SCAN": 2.49, "HISS": 2.49, "r²SCAN": 2.43}, "longest_move_of_an_atom_Å": {"HSE06": 0.13, "DD-r²SCAN": 0.13, "HISS": 0.13, "r²SCAN": 0.12}, "part_of_each_relaxation_energy_from_ions_beyond_the_cell_eV": 0.29, "states": [{"charge": 2, "net_spin_μB": 1, "structure_in_HSE06": "One C lies 0.60 Å from a 3-fold site of O, with 1 O at 1.41 Å, 2 Zr at 2.18 to 2.24 Å and 2 Hf at 2.47 to 2.84 Å. One F lies on a 3-fold site of O, with 2 Hf at 2.15 to 2.22 Å, 1 Zr at 2.46 Å, 4 O at 2.53 to 2.73 Å and 1 C at 2.79 Å. Those two atoms are 2.79 Å apart. Of the host's other atoms, these have drawn apart: Zr–O from 2.16 to 3.02 Å.", "relaxation_energy_eV": {"HSE06": 1.13, "DD-r²SCAN": 1.16, "HISS": 1.21, "r²SCAN": 1.08}, "phonon_energy_meV": {"HSE06": 35, "DD-r²SCAN": 36, "HISS": 36, "r²SCAN": 35}, "Huang_Rhys_factor": {"HSE06": 28.0, "DD-r²SCAN": 28.0, "HISS": 29.0, "r²SCAN": 26.0}}, {"charge": 1, "net_spin_μB": 0, "structure_in_HSE06": "One C lies 0.57 Å from a 3-fold site of O, with 1 O at 1.56 Å, 2 Zr at 2.15 to 2.17 Å and 2 Hf at 2.28 to 2.75 Å. One F lies on a 3-fold site of O, with 2 Hf at 2.14 to 2.22 Å, 1 Zr at 2.46 Å and 4 O at 2.53 to 2.75 Å. Those two atoms are 2.93 Å apart. Of the host's other atoms, these have drawn apart: Zr–O from 2.16 to 2.88 Å.", "relaxation_energy_eV": {"HSE06": 1.07, "DD-r²SCAN": 1.1, "HISS": 1.14, "r²SCAN": 1.01}, "phonon_energy_meV": {"HSE06": 33, "DD-r²SCAN": 33, "HISS": 34, "r²SCAN": 32}, "Huang_Rhys_factor": {"HSE06": 27.0, "DD-r²SCAN": 28.0, "HISS": 28.0, "r²SCAN": 26.0}}], "electron_capture": {"reaction": "C_O–F_O(+2) + e⁻ → C_O–F_O(+1)", "centre": "attractive", "energy_released_eV": {"HSE06": 2.75, "DD-r²SCAN": 3.05, "HISS": 2.97, "r²SCAN": 2.37}, "Marcus's_barrier_eV": {"HSE06": 0.62, "DD-r²SCAN": 0.81, "HISS": 0.69, "r²SCAN": 0.42}, "emitted_light_eV": {"HSE06": 1.68, "DD-r²SCAN": 1.95, "HISS": 1.83, "r²SCAN": 1.36}, "its_width_at_0_K_eV": {"HSE06": 0.51, "DD-r²SCAN": 0.52, "HISS": 0.53, "r²SCAN": 0.5}, "absorbed_light_that_frees_the_carrier_eV": {"HSE06": 3.88, "DD-r²SCAN": 4.21, "HISS": 4.18, "r²SCAN": 3.45}, "doubts_on_the_cross_section": "With the coupling at C_O–F_O(+2) instead, HSE06 gives 1.2e-21 cm². An attractive centre often captures much faster through its hydrogen-like states.", "direct_multiphonon_cross_section_at_300_K_cm²": {"HSE06": 3e-20, "DD-r²SCAN": 3.9e-22, "HISS": 6e-21, "r²SCAN": 2.9e-18}, "its_range_among_the_hybrids_in_decades": 1.9, "in_HSE06": {"coupling_eV_per_u½Å": 0.031, "coupling_taken_at": "C_O–F_O(+1)", "Sommerfeld_factor_at_300_K": 18.0, "coefficient_at_300_K_cm³_per_s": 2.6e-13, "cross_section_cm²": {"150 K": 6.2e-21, "450 K": 2.1e-19}, "its_activation_energy_near_300_K_eV": 0.1}}, "hole_capture": {"reaction": "C_O–F_O(+1) + h⁺ → C_O–F_O(+2)", "centre": "repulsive", "energy_released_eV": {"HSE06": 2.87, "DD-r²SCAN": 3.29, "HISS": 3.52, "r²SCAN": 2.1}, "barrier_rests_on_an_extended_curve_in": "DD-r²SCAN and r²SCAN", "Marcus's_barrier_eV": {"HSE06": 0.71, "DD-r²SCAN": 1.02, "HISS": 1.18, "r²SCAN": 0.26}, "emitted_light_eV": {"HSE06": 1.73, "DD-r²SCAN": 2.12, "HISS": 2.32, "r²SCAN": 1.02}, "its_width_at_0_K_eV": {"HSE06": 0.54, "DD-r²SCAN": 0.54, "HISS": 0.56, "r²SCAN": 0.52}, "absorbed_light_that_frees_the_carrier_eV": {"HSE06": 3.93, "DD-r²SCAN": 4.38, "HISS": 4.67, "r²SCAN": 3.11}, "doubts_on_the_cross_section": "The coupling along the line is very weak, as it is where symmetry forbids it, so other vibrations, or a band just past the edge, may carry the capture.", "direct_multiphonon_cross_section_at_300_K_cm²": {"HSE06": "under 1e-24", "DD-r²SCAN": "under 1e-24", "HISS": "under 1e-24", "r²SCAN": 3.1e-21}, "in_HSE06": {"coupling_eV_per_u½Å": 0.0018, "coupling_taken_at": "C_O–F_O(+2)", "Sommerfeld_factor_at_300_K": 0.016}}, "agreement_between_methods": {"the_level_lies": {"in the gap's upper half": "HSE06, DD-r²SCAN and HISS", "in the gap's lower half": "r²SCAN"}, "the_lower_barrier_on_the_curves_is": {"the hole's": "HSE06, DD-r²SCAN and r²SCAN", "the electron's": "HISS"}, "the_electron's_capture_is": {"inverted": "HSE06, DD-r²SCAN, HISS and r²SCAN"}, "the_hole's_capture_is": {"inverted": "HSE06, DD-r²SCAN, HISS and r²SCAN"}, "range_of_λ_among_the_hybrids_as_percent_of_its_mean": 7}, "atoms_in_HSE06": {"orbital_that_takes_the_carrier": "By Löwdin's projections at x = 0.5 and one k-point, which can make like atoms differ, it has 49% on C1 (mostly p), 11% on O1 (mostly p), 11% on Zr2 (mostly d) and 9% on Hf3 (mostly d), and 1% on the half of the atoms that is furthest from the defect.", "bonds_and_near_distances_that_change_most_Å_from_+2_to_+1": ["Hf3–C1 2.471 → 2.276", "O8–Hf3 2.216 → 2.403", "C1–O1 1.409 → 1.556", "Zr3–O1 3.016 → 2.885", "Hf4–C1 2.838 → 2.753", "Hf4–O1 2.184 → 2.103"], "columns": "atom | place at x = 0, in Å from the defect's middle | move to x = 1, in Å | moments at x = 0 and 1, in μB | Bader charges likewise", "nearest_atoms": ["C1 | -0.37 0.14 -1.34 | -0.04 -0.01 -0.08 | 0.48 0.00 | -0.55 -1.07", "F1 | 0.37 -0.14 1.34 | 0.02 -0.01 0.05 | 0.01 0.00 | -0.82 -0.83", "O1 | 1.00 0.46 -1.40 | 0.11 0.02 -0.02 | 0.15 0.00 | -1.25 -1.21", "Hf1 | 1.28 1.71 1.97 | 0.00 0.00 0.00 | 0.00 0.00 | 2.80 2.80", "Zr1 | 0.93 -1.47 -0.65 | -0.04 0.06 -0.01 | 0.03 0.00 | 2.58 2.58", "Hf2 | -1.51 -1.15 1.97 | 0.00 0.00 0.00 | 0.01 0.00 | 2.80 2.79", "Zr2 | -1.79 1.70 -0.61 | 0.06 -0.07 0.00 | 0.10 0.00 | 2.65 2.61", "Hf3 | -1.40 -1.13 -3.19 | 0.08 0.08 0.06 | 0.10 0.00 | 2.74 2.69", "O2 | -0.39 -2.46 0.67 | -0.01 0.01 0.00 | 0.00 0.00 | -1.39 -1.39", "O3 | 2.85 0.55 1.10 | 0.01 0.01 0.03 | 0.00 0.00 | -1.38 -1.38", "O4 | -0.16 2.73 -1.92 | 0.02 0.03 0.01 | 0.00 0.00 | -1.37 -1.37", "O5 | -0.89 -0.10 3.70 | -0.01 -0.01 0.01 | 0.00 0.00 | -1.36 -1.36", "O6 | 0.28 -0.08 -3.96 | 0.02 0.02 -0.09 | 0.02 0.00 | -1.36 -1.36", "O7 | -2.27 0.56 1.18 | 0.00 0.01 0.04 | 0.01 0.00 | -1.38 -1.39", "Hf4 | 1.12 1.64 -3.23 | -0.02 -0.03 0.04 | 0.02 0.00 | 2.78 2.77", "Zr3 | 3.63 1.64 -0.53 | -0.03 -0.01 -0.01 | 0.00 0.00 | 2.73 2.72", "O8 | -2.99 -2.10 -4.39 | -0.04 -0.04 -0.03 | 0.01 0.00 | -1.38 -1.38"]}, "curves_in_HSE06": {"columns": "x | Q in u½Å | the cell's energy in eV above its own minimum, of C_O–F_O(+2) | of C_O–F_O(+1). Brackets mark a point that the curve leaves out, as one charge's electrons are changing their state there or before it, and a dash one that wasn't obtained.", "points": ["-1.57 | -3.94 | 2.626 | (5.287)", "-1.19 | -2.97 | 1.420 | 3.789", "-0.80 | -2.00 | 0.616 | 2.545", "-0.40 | -1.00 | 0.149 | 1.535", "0.00 | 0.00 | 0.000 | 0.782", "0.25 | 0.63 | 0.055 | 0.440", "0.50 | 1.25 | 0.217 | 0.196", "0.75 | 1.88 | 0.482 | 0.049", "1.00 | 2.51 | 0.846 | 0.000", "1.42 | 3.56 | 1.683 | 0.144", "1.86 | 4.66 | 2.841 | 0.609", "2.29 | 5.74 | (4.242) | 1.413", "2.73 | 6.84 | – | 2.617"]}, "repeats": {"HSE06_in_96_sites_at_one_k_point": {"level_above_valence_band_eV": 2.89, "distance_u½Å": 2.47, "relaxation_energies_eV": [1.13, 1.07], "barriers_eV": {"electron": 0.82, "hole": 0.72}, "sum_of_that_cell's_own_two_relaxation_energies_at_those_structures_eV": {"HSE06 in our DFT code": 1.537, "HSE06 in VASP 6.6.1, at 600 eV": 1.538}}}, "host_crystal": {"primitive_cell_Å": ["0.0000 5.0511 0.0000", "-0.0077 0.0000 5.0781", "5.2654 0.0000 -0.0080"], "supercell_matrix": [[-2, 1, -1], [1, -2, -1], [-1, -2, 1]], "nearest_image_Å": 12.5, "means_over_directions_in_r²SCAN": {"optical_permittivity": 4.88, "static_permittivity": 23.6, "mean_longitudinal_optical_phonon_meV": 83}, "masses_of_one_band_and_valley_in_HSE06": {"electron": {"density_of_states": 1.8, "harmonic_mean": 1.8}, "hole": {"density_of_states": 2.5, "harmonic_mean": 1.7}}}, "notes_on_the_results": {"notes_with_values_in_HSE06_unless_they_name_another_method": ["C_O–F_O(+2) is never the lowest charge (a negative U), by at least 0.02 eV: +3 and +1 are equal at 2.88 eV from the valence band's edge."]}, "run_times": ["HSE06 relaxation and search for lower electronic states in our DFT code, 3 runs (144 atoms): 31 to 40 s each on one H100.", "HSE06 in our DFT code: both charges' relaxations, the points of both curves, and the searches for lower electronic states, 2 runs (96 to 144 atoms): 187 to 264 s each on one H100.", "HSE06 relaxation of the perfect supercell, and band edges in the primitive cell, in our DFT code, 2 runs (96 to 144 atoms): 12 to 24 s each on one H200.", "HSE06 electron–phonon couplings with the band edges in our DFT code (144 atoms): 155 s on one H100.", "DD-r²SCAN in our DFT code: both charges' relaxations, the points of both curves, and the searches for lower electronic states (144 atoms): 384 s on one H100.", "DD-r²SCAN relaxation of the perfect supercell, and band edges in the primitive cell, in our DFT code (144 atoms): 31 s on one H200.", "HISS in our DFT code: both charges' relaxations, the points of both curves, and the searches for lower electronic states (144 atoms): 334 s on one H100.", "HISS relaxation of the perfect supercell, and band edges in the primitive cell, in our DFT code (144 atoms): 34 s on one H200.", "r²SCAN in our DFT code: both charges' relaxations, the points of both curves, and the searches for lower electronic states (144 atoms): 1,175 s on 32 vCPUs (Intel Xeon 6975P-C).", "r²SCAN relaxation of the perfect supercell, and band edges in the primitive cell, in our DFT code (144 atoms): 30 s on 32 vCPUs (AMD EPYC)."]}